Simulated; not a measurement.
{"formula": "Ag2Hg3US6", "space_group": "C2/m", "property": "effective masses", "method": {"name": "r²SCAN+rVV10 without spin–orbit coupling or phonons, as the bare bands' conductivity masses, averaged over each edge's carriers at 300 K", "program": "The DFT code and BoltzTraP2 26.3.1"}, "notes": ["A carrier's mass is the harmonic mean over directions.", "The distance to the next band is the least at one k-point, among the states within 0.1 eV of the edge.", "A density-of-states mass gives the effective density of states at 300 K, and can lie under the conductivity mass where a band isn't parabolic.", "Values are capped at 50 mₑ. A heavier mass is only rough, and the interpolation's noise can make it far too light.", "In reality an actinide's 5f bands are much changed by spin–orbit coupling and by correlation, which are left out, so the figures for any edge that is made of them are only a rough guide.", "Coordinates of k are in the reciprocal axes of the conventional cell.", "The remaining notes are on the crystal's structure and ground state.", "The ground state's two gaps alone don't show whether spin–orbit coupling has inverted the bands.", "r²SCAN+rVV10 puts Cu's and Ag's filled d levels too high, so such a compound's gap is typically 0.6 to 1.1 eV too narrow, and can close.", "With spin–orbit coupling a gap in r²SCAN+rVV10 is usually too narrow, unless the bands are inverted, so it needn't be nearer the real one than the gap without."], "caution": "Some of these results are doubtful; see the notes after them.", "values": {"electron_mass_mₑ": "over 50", "electron_masses_by_direction_mₑ": {"at 6° from c": 27, "along b": "over 50", "at 6° from the normal to the bc plane": "over 50"}, "electron_density_of_states_mass_mₑ": 23, "effective_density_of_conduction_states_at_300_K_per_cm3": 2.8e+21, "conduction_bottom_at": "near k = (0.16, 1, −0.43)", "distance_to_the_next_conduction_band_eV": 0.0, "hole_mass_mₑ": 1.2, "hole_masses_by_direction_mₑ": {"at 11° from [101]": 0.66, "along b": 1.2, "at 15° from [10−1]": 5.2}, "hole_density_of_states_mass_mₑ": 2.9, "effective_density_of_valence_states_at_300_K_per_cm3": 1.2e+20, "valence_top_at": "near k = (0.79, 0, −0.27)", "distance_to_the_next_valence_band_eV": 0.01}, "structure": {"cell": {"a": 7.55, "b": 10.756, "c": 6.997, "beta": 102.18}, "sites": [["Ag", "4g", 0, 0.1776, 0], ["Hg", "2c", 0, 0, 0.5], ["Hg", "4h", 0, 0.3275, 0.5], ["U", "2b", 0, 0.5, 0], ["S", "4i", 0.2265, 0, 0.1409], ["S", "8j", 0.1693, 0.3304, 0.2516]], "relaxed_in": "r²SCAN+rVV10", "starting_structure": "a calculated one from the Alexandria database"}, "ground_state": {"method": "r²SCAN+rVV10", "program": "dft", "energy_above_hull_meV_per_atom": 113, "magnetic_order": "none"}, "notes_on_the_results": {"notes": ["Electrons, whose edge lies at a point near k = (0.16, 1, −0.43): 27.0 mₑ at 6° from c, 74 along b and 110 at 6° from the normal to the bc plane, with a harmonic mean of 50. Their density-of-states mass, with all bands and valleys, is 23.4 mₑ. At the edge's own wavevector, the next band lies 0.31 eV higher. Among the states within 0.1 eV of the edge, that vertical distance falls to zero.", "HSE06 puts the conduction bottom at zone-boundary point k = (0, 1, 0), so the electrons' masses may differ from these.", "HSE06 puts the valence top near k = (0.17, 1, 0.33), so the holes' masses may differ from these.", "With spin–orbit coupling the conduction bottom is at Γ, so the electrons' masses may differ from these.", "The gap of these bands, 0.43 eV, is well under HSE06's with spin–orbit coupling, 0.90, so their edges may be other states than the real ones, or have other shapes.", "The remaining notes are on the crystal's structure and ground state.", "The crystal's relaxation moved far from the starting structure."], "on_the_method": {"known_error": "We have no test on bands as narrow as its electrons', whose masses depend strongly on the functional, and whose real carriers often hop as small polarons."}}, "run_times": {"this_property": ["r²SCAN+rVV10 single point with band energies, 6 runs (12 atoms, 84 k-points): from 14 s (bands at 63 k-points) to 56 s (bands at 320 k-points) on 16 vCPUs (Intel Xeon), summing to 2.9 min.", "r²SCAN+rVV10 single point with band energies (12 atoms, 84 k-points, bands at 2 k-points): 15 s on 4 vCPUs (Intel Xeon).", "BoltzTraP2, band interpolation and Boltzmann transport (12 atoms, 6 bands, 661 irreducible k-points): 28 s on 4 vCPUs (Intel Xeon).", "Together these used 49 vCPU-minutes."]}}